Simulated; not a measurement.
{"formula": "V6Ge5", "space_group": "Ibam", "property": "relaxed structure and formation energy", "method": {"name": "r²SCAN", "program": "dft", "known_error": "On magnetic metals in our tests, it missed measured formation enthalpies by 0.08 eV per atom and volumes by 2% on average. Its competing phases and elements may have used any of our builds. Put on one zero, their energies agreed within 0.13 meV per atom in nine of ten, but about one magnetic run in fifty ended in another state."}, "notes": ["A learned potential took the relaxation's first steps, and DFT finished it. No distortion of lower symmetry was looked for, except any that an order of spins or orbitals brings, so the crystal may be unstable against one.", "The hull is built from a list of measured and predicted phases of these elements, in the same method. Most of those were relaxed by a learned potential and then loosely by DFT, which in a few left the potential's cell as it was.", "In our tests the cohesive energies of 22 transition metals missed by 0.4 eV per atom on average, and a compound carries its elements' errors in proportion.", "The states at the Fermi level are averaged over about 0.1 eV.", "A label such as V1 counts that element's sites, in the structure's order.", "The formation energy is relative to bcc V and diamond Ge.", "Our list of phases has no other structure of this formula, so none was compared.", "r²SCAN can give a metal moments that are too large, or that the real one lacks, and can choose the wrong order.", "r²SCAN's large moments on V made several metals' volumes over 5% too large in our tests."], "caution": "Some of these results are doubtful; see the notes after them.", "values": {"formation_energy_eV_per_atom": -0.349, "energy_above_hull_meV_per_atom": 19, "cohesive_energy_eV_per_atom": 4.66, "band_gap_eV": 0.0, "states_at_fermi_level_per_eV_per_atom": 0.53, "unenhanced_sommerfeld_coefficient_mJ_per_K2_per_mol_of_atoms": 1.26, "density_g_per_cm3": 7.05, "volume_Å3_per_atom": 14.31, "magnetic_order": "ferrimagnetic", "kind_of_order_is_decided_in_this_method": false, "net_moment_μB_per_formula_unit": 0.97, "dimensions_of_bonding": 3, "is_polar": false, "nearest_neighbours_Å": {"V–Ge": 2.45, "Ge–Ge": 2.5, "V–V": 2.5}, "neighbours": {"V1": "8 V (2 at 2.50 and 6 at 3.06 to 3.27 Å) and 6 Ge (2 at 2.52, 2 at 2.54 and 2 at 2.64 Å)", "V2": "7 Ge at 2.57 to 2.87 Å and 9 V at 3.03 to 3.27 Å", "V3": "7 Ge at 2.45 to 2.74 Å and 7 V at 3.03 to 3.30 Å", "Ge1": "2 Ge at 2.50 Å and 8 V (4 at 2.55 and 4 at 2.87 Å)", "Ge2": "7 V at 2.45 to 2.74 Å and 3 Ge (1 at 2.66 and 2 at 2.91 Å)", "Ge3": "9 V at 2.45 to 2.79 Å and 2 Ge at 2.91 Å"}, "lowest_mixture_of_other_formulas": [{"formula": "V5Ge3", "space_group": "I4/mcm", "share_of_atoms": 0.873, "formation_energy_eV_per_atom": -0.422, "structure_is_from": "the Materials Project"}, {"formula": "Ge", "share_of_atoms": 0.127}], "energy_above_that_mixture_meV_per_atom": 19}, "structure": {"cell": {"a": 7.636, "b": 16.494, "c": 5}, "sites": [["V", "8g", 0, 0.3091, 0.25], ["V", "8j", 0.115, 0.1475, 0], ["V", "8j", 0.2461, 0.4346, 0], ["Ge", "4a", 0, 0, 0.25], ["Ge", "8j", 0.0981, 0.5665, 0], ["Ge", "8j", 0.1993, 0.7885, 0]], "relaxed_in": "r²SCAN", "before_relaxation": {"source": "a guess, made by putting other elements into another crystal's structure, and relaxing or resizing it with learned potentials", "space_group": "Ibam", "cell": {"a": 7.666, "b": 16.348, "c": 4.976}, "sites": [["V", "8g", 0, 0.3099, 0.25], ["V", "8j", 0.1083, 0.1461, 0], ["V", "8j", 0.2452, 0.4336, 0], ["Ge", "4a", 0, 0, 0.25], ["Ge", "8j", 0.0998, 0.5661, 0], ["Ge", "8j", 0.2018, 0.7863, 0]]}}, "notes_on_the_results": {"notes": ["The relaxed crystal is itself among the listed phases, one built by analogy with a form of V₆Si₅.", "The magnetic order is undecided, since the lowest states are too close to rank with confidence.", "In its magnetic order, a distortion shifts atoms by up to 0.02 Å, which is averaged out in the structure that is given."]}, "run_times": {"relaxation_and_ground_state": ["The learned potential PET-OMat, first guess at the structure, which DFT may not use (22 atoms): 10 s on 4 vCPUs (AMD EPYC).", "r²SCAN single point, with its SCF unconverged (22 atoms, 36 k-points, spin-polarised): 2.9 min on 4 vCPUs (AMD EPYC).", "r²SCAN single point, 5 runs (22 atoms, spin-polarised): from 75 s to 3.9 min (both of those: 135 k-points, light settings) on 16 vCPUs (AMD EPYC), summing to 11 min.", "r²SCAN relaxation, 3 runs (spin-polarised): from 39 s (22 atoms, 135 k-points, 5 steps) to 94 s (44 atoms, 64 k-points, 6 steps) on 16 vCPUs (AMD EPYC), summing to 3.5 min.", "r²SCAN single point (22 atoms, 135 k-points, light settings): 22 s on 4 vCPUs (AMD EPYC).", "r²SCAN single point, 65 runs (spin-polarised): from 10 s to 2.9 min (both of those: 22 atoms, 135 k-points, light settings) on 16 vCPUs, summing to 53 min.", "r²SCAN single point with band energies (22 atoms, 320 k-points, bands at 219 k-points, spin-polarised): 2.5 min on 16 vCPUs (AMD EPYC).", "Together these used 19 vCPU-hours."]}}